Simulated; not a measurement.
{"material": "amorphous Si₅₀B₂₅Li₂₅ oxide", "nominal_atomic_percent": {"B": 10.0, "Li": 10.0, "O": 60.0, "Si": 20.0}, "how_its_cells_were_made": "The learned potential PET-MAD-S 1.6 cooled 6 melts of about 100 atoms (starting temperature 3900 to 4300 K) at 110 to 120 K/ps, with its pressure corrected to DFT's, to 45% of their starting temperature, and then to 300 K in a few ps. VASP, in r²SCAN+rVV10 without spin, then relaxed each glass's atoms and volume at 0 K. Springs kept the hot anions from pairing. So fast a quench leaves more disorder than a real glass has, and the composition may really crystallise or unmix.", "caution": "Some of these results are doubtful; see the notes after them.", "cell": "Number 1 of 6. One cell's values scatter about the glass's.", "atoms_in_the_cell": {"B": 10, "Li": 10, "O": 60, "Si": 20}, "structure": {"method": "A learned potential's quench, last relaxed in r²SCAN+rVV10 by our DFT code.", "cubic_cell_side_angstrom": 10.867, "positions_angstrom": {"B": [[1.95, 6.68, 4.72], [8.95, 7.26, 7.37], [3.7, 5.19, 10.57], [0.92, 2.09, 9.77], [0.01, 3.19, 7.63], [7.35, 8.2, 1.15], [5.17, 10.74, 10.82], [4.72, 3.45, 5.97], [9.33, 9.73, 4.63], [1.77, 6.69, 0.05]], "Li": [[7.36, 8.22, 3.98], [7.77, 4.87, 6.87], [5.0, 4.69, 8.14], [8.23, 10.66, 2.51], [0.09, 6.03, 7.1], [6.05, 6.42, 10.03], [5.71, 6.03, 5.13], [4.79, 3.04, 0.42], [6.42, 8.95, 9.84], [3.93, 8.4, 9.74]], "O": [[0.98, 5.67, 0.47], [4.74, 3.39, 4.62], [7.73, 7.92, 7.31], [3.11, 8.69, 6.78], [7.5, 8.91, 2.17], [1.79, 3.11, 4.87], [1.04, 9.94, 1.77], [4.86, 4.92, 9.99], [8.92, 1.07, 10.52], [0.9, 1.48, 2.84], [8.37, 1.67, 5.41], [8.12, 4.25, 5.01], [3.05, 6.44, 10.42], [1.64, 10.35, 4.26], [6.98, 2.81, 0.28], [5.49, 7.9, 5.92], [6.49, 0.24, 10.48], [10.12, 8.05, 7.45], [9.85, 3.26, 6.72], [4.13, 9.62, 4.5], [5.47, 7.77, 8.68], [9.41, 8.27, 4.41], [6.52, 0.42, 6.75], [4.67, 1.55, 8.37], [5.79, 3.03, 6.72], [3.63, 4.06, 6.59], [5.51, 2.66, 2.29], [9.54, 10.47, 8.48], [10.82, 2.46, 8.72], [1.3, 4.01, 2.45], [4.88, 9.48, 0.04], [3.6, 1.23, 3.67], [7.23, 2.07, 8.69], [7.67, 4.27, 2.4], [3.26, 7.1, 4.7], [1.35, 7.98, 0.04], [9.14, 5.95, 7.34], [10.35, 7.8, 1.92], [7.85, 10.07, 4.63], [7.2, 7.54, 0.09], [1.13, 4.01, 7.36], [6.01, 1.05, 4.36], [9.96, 10.43, 3.48], [2.31, 2.12, 9.27], [9.88, 10.18, 5.85], [9.56, 5.84, 3.46], [10.21, 3.11, 4.08], [3.11, 4.23, 0.53], [3.16, 10.42, 8.78], [6.97, 6.36, 3.92], [1.63, 5.67, 5.6], [4.22, 0.95, 10.81], [6.12, 5.74, 7.05], [0.61, 0.71, 10.14], [0.97, 7.23, 3.97], [0.77, 3.0, 0.03], [3.03, 0.39, 6.22], [7.97, 1.57, 2.44], [10.03, 9.53, 10.84], [0.99, 9.99, 7.48]], "Si": [[10.27, 7.29, 3.46], [1.49, 4.15, 0.84], [8.04, 5.24, 3.65], [0.61, 10.77, 3.08], [9.16, 3.03, 5.28], [7.43, 1.55, 10.22], [6.07, 1.69, 7.64], [10.04, 0.05, 9.96], [2.06, 4.16, 6.06], [4.01, 8.34, 5.47], [2.55, 10.12, 7.31], [7.24, 0.54, 5.27], [10.29, 9.66, 7.29], [0.25, 8.81, 0.92], [0.83, 2.91, 3.54], [4.99, 2.07, 3.69], [6.2, 7.32, 7.34], [7.18, 2.79, 1.93], [3.48, 1.06, 9.36], [3.11, 0.02, 4.62]]}}, "density": {"method": "The volume that VASP's r²SCAN+rVV10 gave after the learned potential's quench.", "known_error": "It was 4% from the measured density (root mean square) in 45 oxide glasses and dense films.", "g_per_cm3": 2.2}, "thermal_conductivity": {"method": "Calculated by the harmonic theory of Allen and Feldman, in r²SCAN+rVV10 without spin, by our plane-wave PAW DFT code. That relaxed the cell's atoms again at its volume, to 0.003 eV/Å, and found its force constants by perturbation theory, at 500 eV and Γ. They were interpolated to 4×4×4 wavevectors, with the long-ranged forces of the Born charges. A mode's diffusivity sums its couplings to the others by the heat flux, and we gave that sum's delta function a Gaussian's standard deviation of 1.5 meV, which is four spacings of the lower half of the modes. The modes have Bose–Einstein statistics, and the structure is frozen at every temperature. Anharmonicity, the long free paths of sound waves, any electrons' heat and a film's interfaces are left out.", "known_error": "It usually reads low, and it failed its check on films. For about 55 bulk oxide glasses at room temperature, it gave a median 0.8 of the measured value, and 0.65 to 1.1 for eight in ten. About a quarter of those were measured as diffusivities, which we multiplied by our own heat capacities. For 19 oxide and nitride films the median was 0.8 too, but that range was 0.5 to 1.6, and it predicted the changes between one laboratory's films no better than assuming none. In–Zn and In–Ga–Zn oxides read 0.45 to 0.75, and no oxide of Hf or Zr could be checked. Other temperatures are nearly unchecked, and the cold values can be much lower still, as Si₃N₄'s was at 100 K.", "at_300_k_w_per_m_k": 0.825, "along_x_y_and_z_at_300_k_w_per_m_k": [0.897, 0.8, 0.777], "by_temperature_w_per_m_k": {"100 K": 0.41, "150 K": 0.569, "200 K": 0.681, "250 K": 0.763, "300 K": 0.825, "400 K": 0.91, "500 K": 0.964, "600 K": 1.0}}, "dielectric_response": {"method": "Perturbation theory in r²SCAN+rVV10 by our DFT code, on a shifted 2×2×2 mesh, with the ions' part from the harmonic modes at Γ. One soft mode can dominate that part in a cell.", "known_error": "These weren't themselves checked against measurements. In 356 oxide cells both constants were a median 2% above those of a method in VASP, whose static constant erred by about 25% against measured oxides. That one was 1.6 to 1.8 times too high for five of nine films with much La or Zr, and only 0.4 to 0.6 of the four highest measured constants, those of Nb₂O₅, SrTa₂O₆, LaLuO₃ and a bismuth borate.", "electronic_dielectric_constant": 2.25, "static_dielectric_constant": 4.81, "mean_born_charges_e": {"B": 2.14, "Li": 1.05, "O": -1.59, "Si": 3.18}}, "notes_on_the_results": {"caution": ["In this cell, as last relaxed in r²SCAN+rVV10 by our DFT code, boron has only two neighbours within 2 Å at 1 of 10 sites. The learned potential's fast quench often leaves such atoms, which a real glass needn't have. In r²SCAN+rVV10, cells with them typically have a harmonic mode at 1,800 to 2,100 cm⁻¹, which cells without them lack."]}, "run_times": ["r²SCAN+rVV10 relaxation, perturbation theory with a field and Allen–Feldman sums in our DFT code (100 atoms): 376 s on 16 vCPUs (AMD EPYC)."]}